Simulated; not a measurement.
{"material": "amorphous SiO₂/largely crystalline HfO₂ with an oxide layer of Pr", "family": "dipole layers between amorphous silica and largely crystalline hafnia", "design": {"dopant": "Pr", "codopant": null, "share": 50}, "added_cations_1e14_per_cm2": {"Pr": 7.26}, "method": "Learned potentials made this structure. NEP89 quenched the two films, and PET-MAD relaxed them, and then, with every mass set to 25 u, melted the middle of the stack at 5000 K, held it at 3200 K for 4.5 ps, cooled it to 1400 K in 9 ps and then to 100 K, and relaxed it. r²SCAN in our DFT code at 500 eV (PAW, Γ point, dipole correction) then relaxed it for up to 12 steps, towards 0.12 eV/Å. Atoms tagged 0 stayed where the potentials put them, and those tagged 2 moved as one body. The undoped stacks' and crystalline oxides' values were calculated beforehand in our DFT code, with the same PAW files. A threshold shift is the vacuum step of a blank, which is the same stack with a layer of HfO₂, less this stack's. The learned potential is poor for open 4f shells, so it melted La in place of Pr, and only the DFT relaxation tells the two apart. There Pr is trivalent, with its 4f electrons held in the core, so their levels are left out of the gap.", "check_against_measurements": "This method missed its check: for six elements, differences between mean shifts were 0.32 V off, where 0.25 was allowed and predicting no change gives 0.44. That supports a large change's direction, and not its size. The other quantities are unchecked. No measured shift was compared for Pr.", "limits": "There is no silicon channel, gate metal or fixed charge, and the layer was put at the interface by hand. The potentials have no explicit long-range electrostatics. PET-MAD's energies favour large dipoles more than r²SCAN's do, so it probably exaggerates differences between layers. The slab's free faces can set its gap. The melt's height is fixed by an assumed volume for each oxide, which the added thickness mostly repeats.", "note": "This is one small glass. Its step scatters from glass to glass by 0.6 to 1.2 V, depending on the layer, so only the mean of many is a prediction. A state's shares are as our DFT code divides it among the atoms, and another division would give other shares.", "caution": "Some of these results are doubtful; see the notes after them.", "zero_of_the_shifts": "The blank only adds HfO₂ to HfO₂, which should shift nothing, yet its vacuum step lies 0.26 ± 0.05 V from that of the stack with no layer, for an unknown cause. So the zero of these shifts is unsure by about that much, and those from the blank were mostly more negative than the measured ones.", "threshold_shift_of_all_cells_V": {"mean": -0.682, "standard_error": 0.071, "cells": 128, "mean_from_the_stack_with_no_layer": -0.417}, "r2SCAN": {"vacuum_step_hafnia_less_silica_eV": -1.016, "slab_gap_eV": 4.29, "highest_filled_state_shares": {"O": 0.95, "Si": 0.0, "Hf": 0.04, "Pr": 0.01}, "lowest_empty_state_shares": {"O": 0.41, "Si": 0.0, "Hf": 0.55, "Pr": 0.03}, "threshold_shift_V": -0.809, "largest_force_left_eV_per_angstrom": 0.096, "dopants": {"Pr": {"effective_coordination_number": 6.05, "oxygen_bond_angstrom": 2.445, "share_of_its_oxygens_on_Si": 0.5, "share_of_its_oxygens_on_Hf": 0.59}}, "Si_O_Si_bridges": 40, "oxygens_on_one_Si": 16, "O_O_bonds": 0}, "structure_from_the_learned_potentials": {"cell_angstrom": [10.5, 10.5, 29.0], "elements": "O Si O O O O O O Si Si O O O Si O O O Si O O Si O O O Si Si O Si Si Si Si O O O O O O Si Si O Si O Si O O O O O Si Si O O O Si O O O Si O O Si O Si O O Si Si O O O O O Hf O O O Hf O O O O O O O O O Hf O Hf O O O O O O O Hf O O O O O Hf O Hf O O O Hf O Hf Hf Hf O O O Hf O Hf Hf O O O Hf Hf O Hf O Hf O O Hf O O O Hf O Hf Hf Hf O Hf O O Pr Pr O O O O O O O O Pr O Pr Pr Pr O O Pr Pr O", "tags": "11000011000111110101000110110001100010001001010111000100100101010110100021211122221122221212212211122111121222221212111121122122212211111212211111111111111111111111", "positions_angstrom": [[0.508, 4.183, 12.268], [0.783, 1.142, 9.547], [7.84, 9.416, 5.961], [8.157, 5.403, 7.75], [1.144, 0.239, 6.208], [3.814, 4.537, 5.948], [8.034, 9.318, 10.255], [6.594, 0.899, 10.099], [5.002, 1.686, 6.483], [2.759, 5.348, 6.911], [5.724, 2.92, 5.738], [5.141, 1.625, 12.652], [5.535, 8.848, 10.515], [7.209, 8.992, 15.025], [9.182, 5.868, 12.572], [6.454, 7.081, 12.26], [7.448, 3.324, 9.259], [9.468, 4.541, 11.71], [1.737, 1.59, 8.33], [7.097, 9.752, 13.583], [8.158, 5.497, 6.123], [0.932, 2.723, 6.01], [3.029, 6.828, 6.33], [9.355, 4.914, 10.128], [0.686, 9.637, 11.521], [9.995, 9.21, 9.013], [2.448, 6.654, 13.778], [1.361, 2.82, 11.904], [6.322, 9.556, 6.527], [4.019, 7.942, 6.945], [8.679, 4.283, 8.801], [5.393, 5.982, 10.25], [3.775, 7.423, 11.67], [1.177, 5.092, 6.81], [6.14, 9.698, 8.145], [0.122, 8.522, 5.965], [1.253, 1.818, 13.177], [4.744, 5.787, 8.807], [5.435, 4.437, 6.192], [9.903, 0.354, 9.063], [5.307, 7.363, 11.176], [5.652, 0.36, 5.867], [0.051, 3.935, 6.588], [4.969, 4.253, 12.812], [9.838, 3.474, 7.982], [5.147, 3.052, 10.41], [8.956, 8.503, 8.001], [1.554, 0.128, 10.572], [0.376, 1.498, 14.516], [6.15, 2.331, 9.393], [4.578, 7.365, 8.382], [5.369, 8.294, 6.113], [9.338, 4.465, 5.634], [2.936, 7.947, 12.945], [8.583, 6.984, 5.723], [2.973, 9.179, 6.854], [0.503, 2.384, 10.569], [1.333, 9.26, 6.812], [5.412, 1.902, 8.029], [2.922, 2.997, 11.665], [9.041, 8.372, 6.379], [7.202, 7.392, 14.963], [1.845, 1.586, 6.71], [1.688, 8.854, 12.474], [5.596, 4.886, 7.754], [4.552, 2.991, 11.945], [6.599, 9.76, 9.702], [3.397, 1.702, 6.301], [9.265, 1.63, 14.304], [3.217, 5.222, 8.494], [0.969, 8.95, 8.368], [6.674, 5.241, 5.493], [6.06, 7.909, 23.08], [0.491, 2.764, 15.588], [10.016, 6.171, 23.454], [8.76, 2.647, 19.926], [7.249, 10.183, 17.603], [3.983, 2.713, 19.767], [1.958, 9.667, 23.501], [4.763, 9.658, 23.45], [2.277, 4.412, 21.677], [10.057, 4.422, 21.49], [3.102, 0.728, 17.876], [3.972, 4.496, 17.679], [1.959, 6.161, 23.495], [7.532, 0.912, 21.689], [6.058, 0.91, 23.077], [7.204, 9.663, 23.507], [10.005, 4.194, 19.382], [10.063, 0.914, 21.494], [9.925, 10.28, 12.3], [10.008, 2.674, 23.444], [2.282, 0.912, 21.686], [1.941, 8.495, 16.406], [4.813, 7.904, 21.492], [7.535, 7.917, 21.696], [2.227, 9.447, 18.128], [8.489, 9.639, 15.833], [3.919, 2.379, 15.72], [4.806, 4.408, 21.484], [1.952, 2.666, 23.496], [2.108, 5.622, 16.264], [4.609, 0.852, 19.243], [0.684, 2.35, 19.017], [5.509, 3.296, 16.559], [10.065, 7.928, 21.501], [6.497, 3.94, 18.209], [7.529, 4.418, 21.684], [3.397, 6.161, 21.967], [7.2, 2.663, 23.495], [8.647, 6.167, 21.98], [0.809, 4.415, 23.074], [2.103, 6.405, 18.126], [4.812, 0.905, 21.489], [0.258, 9.966, 18.043], [4.762, 6.154, 23.446], [4.989, 7.914, 19.434], [10.265, 7.159, 17.241], [9.73, 7.998, 19.144], [8.821, 2.83, 16.016], [4.758, 2.662, 23.443], [8.871, 9.749, 19.88], [3.505, 9.604, 19.843], [0.815, 7.917, 23.084], [0.809, 0.916, 23.078], [1.311, 7.912, 19.21], [3.398, 9.662, 21.972], [7.204, 6.16, 23.505], [8.642, 2.667, 21.97], [9.085, 6.118, 19.701], [10.014, 9.675, 23.465], [3.393, 2.662, 21.966], [6.928, 2.55, 15.346], [3.587, 6.198, 19.816], [5.972, 9.678, 19.136], [10.483, 8.907, 15.944], [3.804, 7.806, 17.808], [6.055, 4.411, 23.072], [9.777, 1.008, 19.267], [8.651, 9.667, 21.984], [2.283, 7.914, 21.689], [5.012, 4.606, 19.363], [9.258, 4.099, 17.564], [3.901, 8.772, 13.969], [8.607, 8.101, 12.316], [4.048, 6.841, 15.534], [8.747, 4.652, 15.146], [5.818, 1.315, 17.717], [8.001, 8.282, 17.994], [10.127, 7.824, 14.367], [1.312, 4.825, 18.878], [8.366, 3.44, 12.124], [6.12, 6.371, 19.062], [0.851, 0.128, 15.17], [7.916, 1.162, 12.407], [6.009, 9.581, 16.009], [0.408, 5.669, 14.623], [4.519, 0.508, 14.573], [6.917, 5.069, 13.614], [10.407, 8.557, 10.508], [8.625, 1.215, 17.576], [2.188, 2.973, 17.353], [7.756, 6.026, 17.22], [5.782, 5.146, 15.721]]}, "structure_after_r2SCAN": {"cell_angstrom": [10.5, 10.5, 29.0], "elements": "O Si O O O O O O Si Si O O O Si O O O Si O O Si O O O Si Si O Si Si Si Si O O O O O O Si Si O Si O Si O O O O O Si Si O O O Si O O O Si O O Si O Si O O Si Si O O O O O Hf O O O Hf O O O O O O O O O Hf O Hf O O O O O O O Hf O O O O O Hf O Hf O O O Hf O Hf Hf Hf O O O Hf O Hf Hf O O O Hf Hf O Hf O Hf O O Hf O O O Hf O Hf Hf Hf O Hf O O Pr Pr O O O O O O O O Pr O Pr Pr Pr O O Pr Pr O", "tags": "11000011000111110101000110110001100010001001010111000100100101010110100021211122221122221212212211122111121222221212111121122122212211111212211111111111111111111111", "positions_angstrom": [[0.421, 4.236, 12.278], [0.767, 1.17, 9.551], [7.84, 9.416, 5.961], [8.157, 5.403, 7.75], [1.144, 0.239, 6.208], [3.814, 4.537, 5.948], [7.97, 9.302, 10.263], [6.577, 0.908, 10.106], [5.002, 1.686, 6.483], [2.759, 5.348, 6.911], [5.724, 2.92, 5.738], [5.098, 1.61, 12.622], [5.444, 8.881, 10.508], [7.098, 8.997, 15.036], [9.065, 5.913, 12.6], [6.372, 7.142, 12.272], [7.448, 3.324, 9.259], [9.374, 4.585, 11.742], [1.737, 1.59, 8.33], [7.062, 9.757, 13.591], [8.158, 5.497, 6.123], [0.932, 2.723, 6.01], [3.029, 6.828, 6.33], [9.316, 4.923, 10.142], [0.604, 9.695, 11.524], [9.995, 9.21, 9.013], [2.283, 6.704, 13.775], [1.288, 2.884, 11.908], [6.322, 9.556, 6.527], [4.019, 7.942, 6.945], [8.679, 4.283, 8.801], [5.355, 6.01, 10.261], [3.684, 7.436, 11.669], [1.177, 5.092, 6.81], [6.14, 9.698, 8.145], [0.122, 8.522, 5.965], [1.109, 1.894, 13.184], [4.744, 5.787, 8.807], [5.435, 4.437, 6.192], [9.903, 0.354, 9.063], [5.224, 7.397, 11.181], [5.652, 0.36, 5.867], [0.051, 3.935, 6.588], [4.939, 4.234, 12.807], [9.838, 3.474, 7.982], [5.107, 3.051, 10.397], [8.956, 8.503, 8.001], [1.517, 0.158, 10.586], [0.23, 1.627, 14.529], [6.138, 2.341, 9.397], [4.578, 7.365, 8.382], [5.369, 8.294, 6.113], [9.338, 4.465, 5.634], [2.82, 7.971, 12.929], [8.583, 6.984, 5.723], [2.973, 9.179, 6.854], [0.477, 2.428, 10.547], [1.333, 9.26, 6.812], [5.412, 1.902, 8.029], [2.865, 3.006, 11.692], [9.041, 8.372, 6.379], [7.075, 7.396, 14.98], [1.845, 1.586, 6.71], [1.606, 8.926, 12.485], [5.596, 4.886, 7.754], [4.504, 2.989, 11.935], [6.55, 9.765, 9.713], [3.397, 1.702, 6.301], [9.114, 1.703, 14.319], [3.217, 5.222, 8.494], [0.969, 8.95, 8.368], [6.674, 5.241, 5.493], [5.927, 7.855, 23.096], [0.326, 2.898, 15.598], [9.883, 6.116, 23.47], [8.597, 2.6, 19.944], [7.02, 10.208, 17.619], [3.832, 2.66, 19.792], [1.825, 9.612, 23.517], [4.63, 9.604, 23.466], [2.144, 4.357, 21.693], [9.924, 4.368, 21.506], [2.839, 0.641, 17.938], [3.772, 4.47, 17.773], [1.826, 6.107, 23.511], [7.4, 0.858, 21.705], [5.926, 0.856, 23.093], [7.072, 9.609, 23.523], [9.827, 4.149, 19.382], [9.93, 0.859, 21.51], [9.822, 10.35, 12.252], [9.876, 2.62, 23.46], [2.149, 0.857, 21.702], [1.819, 8.578, 16.309], [4.68, 7.849, 21.508], [7.402, 7.862, 21.712], [2.069, 9.282, 18.134], [8.328, 9.649, 15.907], [3.728, 2.352, 15.716], [4.673, 4.354, 21.5], [1.82, 2.612, 23.512], [1.974, 5.686, 16.338], [4.38, 0.792, 19.245], [0.482, 2.25, 18.975], [5.285, 3.361, 16.485], [9.932, 7.873, 21.517], [6.332, 3.866, 18.128], [7.396, 4.363, 21.7], [3.264, 6.106, 21.983], [7.067, 2.609, 23.511], [8.514, 6.112, 21.996], [0.676, 4.361, 23.09], [2.233, 6.115, 18.282], [4.679, 0.851, 21.505], [0.092, 9.833, 18.102], [4.629, 6.1, 23.462], [4.988, 7.899, 19.459], [9.784, 7.302, 17.015], [9.528, 7.966, 19.019], [8.621, 2.868, 16.035], [4.625, 2.607, 23.459], [8.716, 9.672, 19.887], [3.353, 9.485, 19.856], [0.682, 7.862, 23.1], [0.676, 0.861, 23.094], [1.121, 7.625, 19.022], [3.265, 9.608, 21.988], [7.072, 6.105, 23.521], [8.509, 2.612, 21.986], [8.958, 6.082, 19.652], [9.882, 9.62, 23.481], [3.26, 2.608, 21.982], [6.732, 2.57, 15.343], [3.556, 6.116, 19.889], [5.816, 9.737, 19.235], [10.342, 9.0, 15.877], [3.74, 7.761, 17.842], [5.922, 4.356, 23.088], [9.589, 0.944, 19.273], [8.518, 9.612, 22.0], [2.15, 7.86, 21.705], [4.939, 4.504, 19.403], [9.071, 4.122, 17.578], [3.797, 8.802, 13.944], [8.533, 8.155, 12.307], [3.83, 6.988, 15.555], [8.557, 4.692, 15.182], [5.567, 1.264, 17.698], [7.594, 8.248, 18.08], [10.019, 7.956, 14.268], [1.168, 4.652, 18.89], [8.261, 3.493, 12.156], [6.01, 6.258, 19.146], [0.688, 0.283, 15.238], [7.818, 1.206, 12.41], [5.842, 9.582, 15.959], [0.226, 5.79, 14.738], [4.468, 0.515, 14.546], [6.811, 5.185, 13.633], [10.366, 8.577, 10.518], [8.436, 1.205, 17.592], [2.009, 2.848, 17.35], [7.559, 6.031, 17.197], [5.544, 5.225, 15.713]]}, "notes_on_the_results": {"known_limit": "Where our DFT code holds a lanthanide's 4f shell in the core, it uses pslibrary's PAW files with an added f projector. That projector was set by agreement with VASP, so a repeat in VASP isn't wholly independent. "}, "run_times": ["melt and quench of 2 cells with the learned potential PET-MAD, 64 runs (164 atoms): 1,977 to 4,476 s each on 4 vCPUs (AMD EPYC, Intel Xeon).", "r²SCAN relaxation in our DFT code, 128 runs (164 atoms): 141 to 1,120 s each on 16 vCPUs (AMD EPYC, Intel Xeon).", "HSE06 single point in our DFT code, 4 runs (164 atoms): 504 to 854 s each on 16 vCPUs (AMD EPYC, Intel Xeon)."]}